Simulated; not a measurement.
{"formula": "AgCd2(PO4)2", "space_group": "P-1", "property": "band gap", "method": {"name": "HSE06, without phonons or spin–orbit coupling", "program": "dft", "known_error": "We have no test on such magnets, and in our tests on 44 magnetic insulators of 3d metals HSE06 missed the measured gap by 0.7 eV on average."}, "notes": ["Whether the gap is direct is judged in the zone of the magnetic cell, which is twice as large as the crystal's primitive cell and folds its bands.", "The remaining notes are on the crystal's structure and ground state.", "r²SCAN can choose the wrong magnetic order, or give one to a crystal that really has none."], "structure": {"cell": {"a": 5.011, "b": 5.698, "c": 6.777, "alpha": 75.27, "beta": 85.8, "gamma": 68.2}, "sites": [["Ag", "1a", 0, 0, 0], ["Cd", "2i", 0.2951, 0.2737, 0.3121], ["P", "2i", 0.3666, 0.335, 0.7807], ["O", "2i", 0.1817, 0.6129, 0.6725], ["O", "2i", 0.2433, 0.2383, 0.9891], ["O", "2i", 0.3333, 0.6627, 0.1768], ["O", "2i", 0.3923, 0.1431, 0.6488]], "relaxed_in": "r²SCAN", "starting_structure": "a calculated one from the Open Quantum Materials Database"}, "values": {"band_gap_eV": 2.19, "gap_type": "indirect", "least_direct_gap_eV": 2.27, "sizes_of_the_largest_moments_within_atomic_spheres_μB": {"Ag": 0.54}}, "ground_state": {"method": "r²SCAN", "program": "dft", "energy_above_hull_meV_per_atom": 3, "band_gap_eV": 0.86, "magnetic_order": "antiferromagnetic"}, "run_times": {"this_property": ["HSE06 single point with band energies (26 atoms, 24 k-points, bands at 9 k-points, spin-polarised): 95 s on 16 vCPUs (Intel Xeon)."]}}